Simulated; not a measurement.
{"formula": "BaFeN2", "space_group": "C2/c", "property": "Bader charges", "method": {"name": "r²SCAN, with Bader's analysis of the density", "program": "our DFT code", "known_error": "In our tests on over 100 crystals, our DFT code's and VASP's mean charges of an element differed by 0.01 e in the median, and by about 0.3 e at most, in perchlorates, where our DFT code's match a calculation with all the electrons."}, "notes": ["A Bader charge is not an oxidation state: in a salt it's usually smaller, and in an alloy it also counts how the atoms share the space.", "Our own script averages the atoms' charges, and gives any maximum of the density on a bond between two like atoms of a non-metal or metalloid to those atoms.", "Electrons between the atoms, as in an electride, count as an atom's unless the density has a maximum there.", "The remaining notes are on the crystal's structure and ground state.", "r²SCAN can give a metal moments that are too large, or that the real one lacks, and can choose the wrong order."], "caution": "The crystal's structure or ground state is in some doubt; see the notes after the results.", "values": {"mean_charges_e": {"Ba": 1.48, "Fe": 1.19, "N": -1.33}, "mean_basin_volumes_Å3": {"Ba": 24.5, "Fe": 9.4, "N": 15.7}}, "structure": {"cell": {"a": 6.168, "b": 9.686, "c": 4.656, "beta": 109.96}, "sites": [["Ba", "4e", 0, 0.1497, 0.25], ["Fe", "4e", 0, 0.5069, 0.25], ["N", "8f", 0.1937, 0.4127, 0.1003]], "relaxed_in": "r²SCAN", "starting_structure": "a calculated one from the Alexandria database"}, "ground_state": {"method": "r²SCAN", "program": "our DFT code", "energy_above_hull_meV_per_atom": 43, "magnetic_order": "antiferromagnetic"}, "notes_on_the_results": {"notes": ["The remaining notes are on the crystal's structure and ground state.", "The crystal lies 43 meV per atom above another structure of this formula, one built by analogy with a form of BaMnN₂, in space group Cmce.", "Without a U, r²SCAN may turn an insulating nitride with moments into a metal: in our tests HSE06 opened a gap of over 0.3 eV in 12 of 40 such metals."]}, "run_times": {"this_property": ["Our DFT code, r²SCAN single point with Bader charges (16 atoms, 400 k-points, spin-polarised): 68 s on 16 vCPUs (AMD EPYC)."]}}